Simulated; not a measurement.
{"formula": "V3Ni4Si4", "space_group": "Immm", "property": "relaxed structure and formation energy", "method": {"name": "r²SCAN", "program": "dft", "known_error": "On magnetic metals in our tests, it missed measured formation enthalpies by 0.08 eV per atom and volumes by 2% on average. Its competing phases and elements may have used any of our builds. Put on one zero, their energies agreed within 0.13 meV per atom in nine of ten, but about one magnetic run in fifty ended in another state."}, "notes": ["A learned potential took the relaxation's first steps, and DFT finished it. No distortion of lower symmetry was looked for, except any that an order of spins or orbitals brings, so the crystal may be unstable against one.", "The hull is built from a list of measured and predicted phases of these elements, in the same method. Most of those were relaxed by a learned potential and then loosely by DFT, which in a few left the potential's cell as it was.", "In our tests the cohesive energies of 22 transition metals missed by 0.4 eV per atom on average, and a compound carries its elements' errors in proportion.", "The states at the Fermi level are averaged over about 0.1 eV.", "A label such as V1 counts that element's sites, in the structure's order.", "The formation energy is relative to bcc V, ferromagnetic fcc Ni and diamond Si.", "Our list of phases has no other structure of this formula, so none was compared.", "r²SCAN can give a metal moments that are too large, or that the real one lacks, and can choose the wrong order."], "caution": "Some of these results are doubtful; see the notes after them.", "structure": {"cell": {"a": 3.616, "b": 6.351, "c": 11.891}, "sites": [["V", "2a", 0, 0, 0], ["V", "4j", 0.5, 0, 0.3789], ["Ni", "8l", 0, 0.3049, 0.3249], ["Si", "4h", 0, 0.188, 0.5], ["Si", "4i", 0, 0, 0.2228]], "relaxed_in": "r²SCAN", "before_relaxation": {"source": "a calculated one from the Alexandria database", "space_group": "Immm", "cell": {"a": 3.639, "b": 6.326, "c": 11.873}, "sites": [["V", "2a", 0, 0, 0], ["V", "4j", 0.5, 0, 0.3894], ["Ni", "8l", 0, 0.3009, 0.323], ["Si", "4h", 0, 0.1983, 0.5], ["Si", "4i", 0, 0, 0.2175]]}}, "values": {"formation_energy_eV_per_atom": -0.537, "energy_above_hull_meV_per_atom": 54, "cohesive_energy_eV_per_atom": 5.2, "band_gap_eV": 0.0, "states_at_fermi_level_per_eV_per_atom": 0.38, "unenhanced_sommerfeld_coefficient_mJ_per_K2_per_mol_of_atoms": 0.9, "density_g_per_cm3": 6.08, "volume_Å3_per_atom": 12.41, "magnetic_order": "antiferromagnetic", "kind_of_order_is_decided_in_this_method": true, "net_moment_μB_per_formula_unit": 0.0, "dimensions_of_bonding": 3, "is_polar": false, "nearest_neighbours_Å": {"Ni–Si": 2.21, "V–Si": 2.59}, "neighbours": {"V1": "6 Si (2 at 2.65 and 4 at 2.68 Å) and 8 Ni at 3.02 Å", "V2": "6 Si (2 at 2.59 and 4 at 2.60 Å), 6 Ni (2 at 2.72 and 4 at 2.73 Å) and 1 V at 2.88 Å", "Ni": "4 Si (1 at 2.21, 2 at 2.26 and 1 at 2.29 Å), 3 Ni (1 at 2.48 and 2 at 2.63 Å) and 5 V (1 at 2.72, 2 at 2.73 and 2 at 3.02 Å)", "Si1": "2 Ni at 2.21 Å, 1 Si at 2.39 Å and 6 V (4 at 2.60 and 2 at 2.68 Å)", "Si2": "6 Ni (4 at 2.26 and 2 at 2.29 Å) and 3 V (2 at 2.59 and 1 at 2.65 Å)"}, "lowest_mixture_of_other_formulas": [{"formula": "VNiSi", "space_group": "Pnma", "share_of_atoms": 0.818, "formation_energy_eV_per_atom": -0.617, "structure_is_from": "the Materials Project"}, {"formula": "NiSi", "space_group": "Pnma", "share_of_atoms": 0.182, "formation_energy_eV_per_atom": -0.475, "structure_is_from": "the Materials Project"}], "energy_above_that_mixture_meV_per_atom": 54}, "notes_on_the_results": {"notes": ["In its magnetic order, a distortion strains the crystal by up to 0.7% and shifts atoms by up to 0.01 Å, which is averaged out in the structure that is given."]}, "run_times": {"relaxation_and_ground_state": ["The learned potential PET-OMat, first guess at the structure, which DFT may not use (11 atoms): 11 s on 4 vCPUs (AMD EPYC).", "r²SCAN single point, 2 runs (11 atoms): 12 s (64 k-points, spin-polarised) and 12 s (432 k-points, light settings) on 4 vCPUs (AMD EPYC).", "r²SCAN single point, 16 runs (spin-polarised): from 6 s (11 atoms, 432 k-points, light settings) to 72 s (22 atoms, 216 k-points, light settings) on 16 vCPUs, summing to 5.3 min.", "r²SCAN relaxation, 3 runs (spin-polarised): from 22 s (11 atoms, 300 k-points, 8 steps) to 59 s (22 atoms, 150 k-points, 7 steps) on 16 vCPUs, summing to 2.1 min.", "r²SCAN single point with band energies (22 atoms, 360 k-points, bands at 283 k-points, spin-polarised): 1.9 min on 16 vCPUs (Intel Xeon).", "Together these used 2.5 vCPU-hours."]}}